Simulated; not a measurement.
{"formula": "MoSiP3O11", "space_group": "R-3c", "property": "dielectric response", "method": {"name": "r²SCAN+U (U = 2.7 eV on Mo) finite displacements for the vibrations and the Born charges, by forces and Berry phases, and HSE06 perturbation theory for the electronic permittivity, at 0 K, in its magnetic order", "program": "dft", "known_error": "In our tests of this method on magnetic insulators in which HSE06 gave a value, most of them with a U, the electronic permittivity was typically 5% from the measured one (12 crystals, whose mean errors reached 10%), and the static one typically 7% (15, many measured at room temperature, whose mean errors reached 21%), but no tested crystal had a moment on a 4d or 5d metal."}, "notes": ["Perturbation theory here doesn't take r²SCAN with spin, so the electronic permittivity is HSE06's, on the same structure.", "The indices and the reflectance, at normal incidence, hold well below the gap and above the vibrations, and the polarisability is by Clausius and Mossotti's relation. A single permittivity is a mean over directions, and the single index and the reflectance follow from the mean electronic permittivity. The principal indices are listed lowest first, and the birefringence is their spread.", "Tensors have x along a and y in the plane of a and b, and a Born tensor is that of the atom at its site's listed position, with a row for each direction of the field. An element's sites are numbered in the structure's order.", "The listed frequencies are harmonic, at Γ and transverse, with each degenerate set given once. Stability away from Γ wasn't calculated.", "The remaining notes are on the crystal's structure and ground state.", "The gap in r²SCAN+U may be too narrow, but a U on Mo or W can also open a gap in a crystal that is really a metal.", "r²SCAN+U can choose the wrong magnetic order, or give one to a crystal that really has none."], "caution": "The crystal's structure or ground state is in some doubt; see the notes after the results.", "values": {"static_permittivity": 4.93, "electronic_permittivity": 2.64, "ionic_permittivity": 2.29, "refractive_index": 1.62, "principal_refractive_indices": [1.621, 1.621, 1.631], "birefringence": 0.01, "reflectance_below_the_gap": 0.057, "electronic_polarisability_Å3_per_formula_unit": 17.5, "static_permittivity_tensor": [[4.78, 0, 0], [0, 4.78, 0], [0, 0, 5.23]], "electronic_permittivity_tensor": [[2.63, 0, 0], [0, 2.63, 0], [0, 0, 2.66]], "born_charges_e": [{"site": "Mo", "mean": 3.52, "tensor": [[3.53, -0.32, 0], [0.32, 3.53, 0], [0, 0, 3.5]]}, {"site": "Si", "mean": 3.56, "tensor": [[3.71, 0.35, 0], [-0.35, 3.71, 0], [0, 0, 3.25]]}, {"site": "P", "mean": 3.86, "tensor": [[3.84, 0.5, -0.09], [-0.39, 3.52, 0.67], [0.25, -0.22, 4.2]]}, {"site": "O1", "mean": -1.72, "tensor": [[-1.17, -0.05, 0], [0.05, -1.17, 0], [0, 0, -2.82]]}, {"site": "O2", "mean": -1.83, "tensor": [[-1.09, 0, 0], [0, -0.94, 0.11], [0, -0.02, -3.46]]}, {"site": "O3", "mean": -1.74, "tensor": [[-1.8, 0.94, -0.04], [1.0, -2.29, -0.12], [0.12, -0.22, -1.14]]}, {"site": "O4", "mean": -1.64, "tensor": [[-1.28, 0.66, 0.36], [0.79, -2.21, -0.62], [0.42, -0.82, -1.43]]}, {"site": "O5", "mean": -1.63, "tensor": [[-1.46, 0.38, 0.55], [0.58, -1.75, -0.92], [0.54, -0.67, -1.68]]}], "infrared_active_frequencies_cm-1": [51, 76, 124, 134, 153, 160, 175, 182, 198, 203, 223, 245, 253, 285, 289, 303, 327, 335, 348, 373, 401, 412, 424, 432, 447, 448, 492, 503, 526, 595, 599, 611, 670, 702, 769, 822, 952, 973, 1051, 1063, 1078, 1100, 1101, 1154, 1213, 1214, 1259, 1308], "permittivity_that_each_adds": [0.0, 0.0, 0.01, 0.0, 0.01, 0.01, 0.08, 0.0, 0.02, 0.0, 0.01, 0.07, 0.0, 0.01, 0.28, 0.06, 0.01, 0.01, 0.06, 0.04, 0.09, 0.0, 0.03, 0.21, 0.07, 0.12, 0.2, 0.02, 0.0, 0.01, 0.04, 0.04, 0.0, 0.01, 0.0, 0.06, 0.03, 0.23, 0.09, 0.15, 0.01, 0.02, 0.0, 0.01, 0.11, 0.04, 0.03, 0.0], "other_optical_frequencies_cm-1": [73, 105, 116, 121, 122, 128, 136, 145, 152, 157, 157, 164, 173, 187, 189, 232, 235, 238, 248, 253, 256, 260, 266, 296, 303, 314, 319, 324, 334, 347, 353, 371, 391, 400, 406, 430, 443, 449, 458, 463, 493, 500, 511, 524, 528, 563, 572, 572, 594, 603, 608, 617, 677, 706, 760, 766, 788, 790, 817, 819, 951, 1049, 1057, 1061, 1089, 1099, 1115, 1134, 1152, 1153, 1186, 1193, 1218, 1220, 1220, 1231, 1286, 1309], "highest_polar_longitudinal_frequency_cm-1": 1308}, "structure": {"cell": {"a": 8.463, "c": 40.173}, "sites": [["Mo", "12c", 0, 0, 0.1593], ["Si", "12c", 0, 0, 0.0395], ["P", "36f", 0.0044, 0.3007, 0.214], ["O", "6b", 0, 0, 0], ["O", "18e", 0.218, 0, 0.25], ["O", "36f", 0.0438, 0.1983, 0.553], ["O", "36f", 0.0736, 0.2228, 0.8728], ["O", "36f", 0.0945, 0.2329, 0.1905]], "relaxed_in": "r²SCAN+U (U = 2.7 eV on Mo)", "starting_structure": "a measured one from the Crystallography Open Database"}, "ground_state": {"method": "r²SCAN+U", "program": "dft", "energy_above_hull_meV_per_atom": 0, "magnetic_order": "antiferromagnetic", "kind_of_order_is_decided_in_this_method": false}, "notes_on_the_results": {"notes": ["Of the 2.29 that the ions add to the mean permittivity, 0.28 comes from the vibration at 289 cm⁻¹ (kinetic energy 54% O and 38% Mo), 0.23 from that at 973 cm⁻¹ (79% O and 20% P) and 0.21 from that at 432 cm⁻¹ (68% O, 20% Si and 12% P). The polar vibrations' mean frequency, weighted by what each adds and taken over inverse squares, is 397 cm⁻¹. That leaves out those under 175 cm⁻¹, which together add only 0.03.", "The lowest optical vibration's kinetic energy is 52% O, 29% Mo and 18% P, and the highest one's 61% O and 38% P.", "The structure's symmetry forbids piezoelectricity.", "For comparison, the crystal was relaxed again and calculated wholly in PBEsol, with a U of 4.38 eV on Mo. Its volume there is 0.7% larger. Its gap on the k-mesh is then 4.45 eV. That gives a mean electronic permittivity of 2.80 and a static one of 5.17, with the lowest vibration at 49 cm⁻¹. That relaxation, and any run in PBEsol with phonons or Berry phases, count in this record's times, but not in its values.", "The remaining notes are on the crystal's structure and ground state.", "The magnetic order is undecided, since the lowest states are too close to rank with confidence.", "The gap depends on the order: in r²SCAN+U and on the same k-points, another state, with a net moment of 1.5 μB per formula unit, has a gap that is 0.11 eV narrower."]}, "run_times": {"this_property": ["r²SCAN+U finite-difference Γ-point phonons with their ground state (64 atoms, 16 k-points, spin-polarised): 34 min on 16 vCPUs (AMD EPYC).", "r²SCAN+U single point with Berry-phase polarisation, 33 runs (64 atoms, 3×3×3 k-mesh, spin-polarised): 34 to 81 s each on 16 vCPUs (AMD EPYC), summing to 34 min.", "HSE06 single point (64 atoms, 4 k-points, spin-polarised): 53 s on 16 vCPUs (AMD EPYC).", "HSE06 DFPT permittivity and Born charges with their ground state (64 atoms, 4 k-points, further k-points of its own for the field's response, spin-polarised): 7.7 min on 32 vCPUs (AMD EPYC).", "PBEsol+U single point, 2 runs (64 atoms, spin-polarised): 17 s (16 k-points) and 55 s (49 k-points) on 16 vCPUs (AMD EPYC).", "PBEsol+U relaxation (64 atoms, 16 k-points, spin-polarised, 7 steps): 62 s on 16 vCPUs (AMD EPYC).", "PBEsol+U single point with band energies, 2 runs (64 atoms, 49 k-points, spin-polarised): 47 s (bands at 9 k-points) and 87 s (bands at 21 k-points) on 16 vCPUs (AMD EPYC).", "PBEsol+U DFPT Γ-point phonons, permittivity and Born charges with their ground state (64 atoms, 16 k-points, further k-points of its own for the field's response, spin-polarised): 9.7 min on 16 vCPUs (AMD EPYC).", "Together these used 26 vCPU-hours."]}}